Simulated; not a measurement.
{"formula": "Ti2GaN", "space_group": "P6_3/mmc", "property": "the elastic constants, and the bulk, shear and Young's moduli", "method": {"name": "small strains, starting from the crystal as relaxed in MS2", "program": "VASP 6.6.1", "run_in": "MS2", "as_run": ["VASP strained the relaxed crystal, in MS2."], "in_general": "The cell is strained slightly along each independent direction, its atoms are relaxed, and the elastic constants are read from the stresses, in the ground state's own method and magnetic order. The moduli are Hill's means for a dense polycrystal at 0 K. They say how a perfect crystal gives at first, and nothing of when it yields or breaks. Our DFT code, VASP or ABINIT gives the forces and stresses, and our own scripts fit the constants to them. Outside our DFT code they also relax the atoms, and they correct VASP's stress for its cutoff."}, "notes": ["VASP strained the relaxed crystal, in MS2."], "values": {"bulk_modulus_in_GPa": 174, "shear_modulus_in_GPa": 121, "Young's_modulus_in_GPa": 295}, "structure": {"cell": {"a": 2.987, "c": 13.247}, "sites": [["Ti", "4f", "1/3", "2/3", 0.5872], ["Ga", "2c", "1/3", "2/3", 0.25], ["N", "2a", 0, 0, 0]], "relaxed_in": "MS2", "starting_structure": "a calculated one from the Materials Project"}, "notes_on_the_results": {"notes": ["Elastic constants in GPa (atoms relaxed under strains of about 2%, x along a and y in the plane of a and b): C₁₁ = 332, C₁₂ = 83.5, C₁₃ = 107, C₃₃ = 303, C₄₄ = 132.", "A polycrystal, by Hill's mean: bulk modulus 174 GPa, shear modulus 121 GPa, Young's modulus 295 GPa, Poisson's ratio 0.22."]}, "run_times": {"this_calculation": ["The learned potential PET-OMat, finite-difference Hessian to precondition DFT's relaxation, 4 runs (8 atoms): 9 to 11 s each on 4 vCPUs (Intel Xeon), summing to 40 s.", "VASP, MS2 relaxation in a fixed cell for the elastic constants, 2 runs (8 atoms, 2,645 k-points, 3 steps): 13 to 16 min each on 16 vCPUs (AMD EPYC).", "VASP, MS2 relaxation in a fixed cell for the elastic constants, 2 runs (8 atoms, 2,645 k-points, 3 steps): 33 to 39 min each on 32 vCPUs (AMD EPYC).", "Together these used 46 vCPU-hours."]}}